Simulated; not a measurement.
{"series": "Exchange of X in RuX3 with H2, in the gas", "what_changes": "the ligand X", "about": "These values are gathered from the members' own records, and the series may have further members that aren't given here. A pair of members is compared in the methods that have both. The methods disagree on it if two put it in opposite orders, each by more than any stated margin, and it's otherwise too close to tell if one is within that margin. Signs are counted likewise. A percentage is null where the mean size is within the margin. Agreement between methods doesn't show that they're right.", "quantities": [{"quantity": "the reaction's enthalpy at 298 K, in kJ/mol", "methods_and_checks": ["Single points, in Gaussian bases, on PBE0-D3(BJ) structures, with shared vibrational and spin–orbit terms. CCSD(T) is in a triple-zeta basis, with MP2's correction to quadruple zeta. A member may never have been made. The check that follows covers only the members that are marked as within it. On 30 measured exchange enthalpies (nearly all the mean, per ligand, of replacing all of a centre's halides, methyls or hydrides with HF or water), ωB97M-V is off by a mean of 5 kJ/mol (11%), and passes the marks that were set beforehand."], "members": [{"member": "RuF3 (X = F)", "ωB97M-V": -49.4, "PBE0-D3(BJ)": -53.8, "r²SCAN-D4": -33.2, "ωB97M(2)": -46.4, "CCSD(T)": -65.6}, {"member": "RuCl3 (X = Cl)", "note": "The DFT code warned of RuCl3 in CCSD(T) (reference not lowest), so that method's value is less sure.", "ωB97M-V": 2.6, "PBE0-D3(BJ)": 9.3, "r²SCAN-D4": 30.8, "ωB97M(2)": 12.2, "CCSD(T)": 2.7}, {"member": "RuBr3 (X = Br)", "note": "The DFT code warned of RuBr3 in CCSD(T) (reference not lowest), so that method's value is less sure.", "ωB97M-V": 24.3, "PBE0-D3(BJ)": 34.2, "r²SCAN-D4": 53.9, "ωB97M(2)": 40.7, "CCSD(T)": 30.4}, {"member": "RuI3 (X = I)", "note": "The DFT code warned of RuI3 in CCSD(T) (reference not lowest), so that method's value is less sure.", "ωB97M-V": 49.3, "PBE0-D3(BJ)": 63.0, "r²SCAN-D4": 80.9, "ωB97M(2)": 73.8, "CCSD(T)": 64.2}, {"member": "Ru(acac)3 (X = acac, acetylacetonato)", "ωB97M-V": 100.4, "PBE0-D3(BJ)": 80.9, "r²SCAN-D4": 109.4, "ωB97M(2)": 117.3}], "agreement": {"margin": 4.0, "all methods": {"on_each_member's_sign": {"agree": 4, "disagree": 0, "too_close_to_tell": 1}, "on_each_pair's_order": {"agree": 10, "disagree": 0}}, "PBE0-D3(BJ) against ωB97M-V": {"on_each_member's_sign": {"agree": 4, "disagree": 0, "too_close_to_tell": 1}, "on_each_pair's_order": {"agree": 10, "disagree": 0}, "mean_difference": 1.28, "mean_absolute_difference_as_percent_of_the_mean_size": 24.0, "mean_absolute_difference_in_changes_between_members_as_percent_of_their_mean_size": 23.3}, "r²SCAN-D4 against ωB97M-V": {"on_each_member's_sign": {"agree": 4, "disagree": 0, "too_close_to_tell": 1}, "on_each_pair's_order": {"agree": 10, "disagree": 0}, "mean_difference": 22.9, "mean_absolute_difference_as_percent_of_the_mean_size": 50.7, "mean_absolute_difference_in_changes_between_members_as_percent_of_their_mean_size": 16.9}, "ωB97M(2) against ωB97M-V": {"on_each_member's_sign": {"agree": 4, "disagree": 0, "too_close_to_tell": 1}, "on_each_pair's_order": {"agree": 10, "disagree": 0}, "mean_difference": 14.1, "mean_absolute_difference_as_percent_of_the_mean_size": 31.2, "mean_absolute_difference_in_changes_between_members_as_percent_of_their_mean_size": 14.5}, "CCSD(T) against ωB97M-V": {"on_each_member's_sign": {"agree": 3, "disagree": 0, "too_close_to_tell": 1}, "on_each_pair's_order": {"agree": 6, "disagree": 0}, "mean_difference": 1.23, "mean_absolute_difference_as_percent_of_the_mean_size": 29.7, "mean_absolute_difference_in_changes_between_members_as_percent_of_their_mean_size": 31.2}}}, {"quantity": "the saddle point's enthalpy over the separate reactants at 298 K, in kJ/mol", "methods_and_checks": ["Single points, in Gaussian bases, on PBE0-D3(BJ) structures, with shared vibrational and spin–orbit terms. CCSD(T) is in a triple-zeta basis, with MP2's correction to quadruple zeta. A member may never have been made. The check that follows covers only the members that are marked as within it. A check on 9 measured activation energies (of β-hydride elimination from alkyls of B, Al and Ga, and of the decay of SiH4, Si2H6 and GeH4) missed its marks, as only 5 gave a saddle in PBE0. With ωB97M-V added for such saddles, 9 of the same cases give one, and ωB97M-V is off by a mean of 10 kJ/mol (6.3%), and most on Si2H6, whose saddle lies under its products. Its changes between like molecules are 83% off, and too few are clear for a verdict. Any complex of the two reactants isn't calculated here. Where a Lewis acid meets a base such as NH3 or H2O, the barrier from their complex can be higher by 100 kJ/mol or more."], "members": [{"member": "RuF3 (X = F)", "note": "Oxidative addition followed by reductive elimination, a common path on a centre with d electrons to spare, wasn't searched.", "ωB97M-V": 43.4, "PBE0-D3(BJ)": 31.7, "r²SCAN-D4": 35.2, "ωB97M(2)": 44.3, "CCSD(T)": 41.9}, {"member": "RuCl3 (X = Cl)", "note": "Oxidative addition followed by reductive elimination, a common path on a centre with d electrons to spare, wasn't searched. The DFT code warned of RuCl3 in CCSD(T) (reference not lowest), so that method's value is less sure.", "ωB97M-V": 65.6, "PBE0-D3(BJ)": 43.5, "r²SCAN-D4": 29.8, "ωB97M(2)": 57.0, "CCSD(T)": 46.9}, {"member": "Ru(acac)3 (X = acac, acetylacetonato)", "note": "Oxidative addition followed by reductive elimination, a common path on a centre with d electrons to spare, wasn't searched.", "ωB97M-V": 110.5, "PBE0-D3(BJ)": 93.9, "r²SCAN-D4": 101.5, "ωB97M(2)": 115.0}], "agreement": {"margin": 4.0, "all methods": {"on_each_member's_sign": {"agree": 3, "disagree": 0}, "on_each_pair's_order": {"agree": 2, "disagree": 1}}, "PBE0-D3(BJ) against ωB97M-V": {"on_each_member's_sign": {"agree": 3, "disagree": 0}, "on_each_pair's_order": {"agree": 3, "disagree": 0}, "mean_difference": -16.8, "mean_absolute_difference_as_percent_of_the_mean_size": 23.0, "mean_absolute_difference_in_changes_between_members_as_percent_of_their_mean_size": 15.5}, "r²SCAN-D4 against ωB97M-V": {"on_each_member's_sign": {"agree": 3, "disagree": 0}, "on_each_pair's_order": {"agree": 2, "disagree": 1}, "mean_difference": -17.7, "mean_absolute_difference_as_percent_of_the_mean_size": 24.1, "mean_absolute_difference_in_changes_between_members_as_percent_of_their_mean_size": 41.1}, "ωB97M(2) against ωB97M-V": {"on_each_member's_sign": {"agree": 3, "disagree": 0}, "on_each_pair's_order": {"agree": 3, "disagree": 0}, "mean_difference": -1.07, "mean_absolute_difference_as_percent_of_the_mean_size": 6.4, "mean_absolute_difference_in_changes_between_members_as_percent_of_their_mean_size": 19.5}, "CCSD(T) against ωB97M-V": {"on_each_member's_sign": {"agree": 2, "disagree": 0}, "on_each_pair's_order": {"agree": 1, "disagree": 0}, "mean_difference": -10.1, "mean_absolute_difference_as_percent_of_the_mean_size": 18.5, "mean_absolute_difference_in_changes_between_members_as_percent_of_their_mean_size": 77.5}}}]}